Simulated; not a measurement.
{"property": "capture of carriers at a defect's level", "host": "α-Al₂O₃", "formula": "Al2O3", "space_group": "R-3c", "defect": "an interstitial H next to an interstitial H", "symbol": "H_i–H_i", "level": "(-1/-2)", "series": ["Capture at the levels of H_i–H_i in α-Al₂O₃", "Capture at the (-1/-2) level of H_i in α-Al₂O₃, alone and with a neighbouring defect"], "method": "Every value is calculated by DFT, and not measured, in our plane-wave PAW DFT code. Each is under its method's name: the screened hybrid HSE06; DD-r²SCAN, which is r²SCAN with a share of 1/ε∞ = 0.322 of unscreened exact exchange; the middle-range hybrid HISS; or plain r²SCAN, whose gap is too narrow. The cell has 190 sites, on r²SCAN's lattice, with one mean-value k-point and smooth cutoffs centred on 510 eV (HSE06 and HISS) and 540 eV (DD-r²SCAN and r²SCAN). Each charge's start came from a search of many sites, shapes and spins in r²SCAN and HSE06, on an earlier build. HSE06 relaxed those starts. To find two states that a downhill path joins, one charge's structure is then given the other charge and relaxed. Each method relaxed both states at those spins, and followed each along the line through the minima, with closed shells kept unpolarised. Lower electronic states were searched for at both minima's structures, and not at the other points. The points take a looser SCF tolerance than the default, which moved a test's energy by under 0.2 meV. Where the carrier leaves its orbital on the defect, the difference of the two curves is extended as a straight line. Levels have Kumagai and Oba's correction (Phys. Rev. B 89, 195205), and count from that method's own band edges. The ions beyond the cell are added, as a second vibration that a point charge displaces, to the relaxation energies, Huang–Rhys factors, light, barriers and cross-sections. Cross-sections follow Alkauskas, Yan and Van de Walle (Phys. Rev. B 90, 075202), on each method's anharmonic curves. All take HSE06's electron–phonon coupling with the bands within 26 meV of the edge, uncorrected for the cell's charge, and a point charge's Sommerfeld factor at HSE06's harmonic mean mass. That analysis is by our own code. There is no spin–orbit coupling, dispersion term, vibrational entropy or narrowing of the gap by vibrations.", "lab_check": {"result": "This kind missed most of the marks that were set before it was compared with measurements. Only its levels passed. The figures are HSE06's, mostly for Si, Ge and GaN, and no gate oxide or silicon nitride was checked.", "levels": "Passed in HSE06 and DD-r²SCAN, and missed in the other two. 55 of 57 were found, and missed by 0.13 eV on average (10% of the gap), and by up to 0.67. DD-r²SCAN's missed by 0.13, HISS's by 0.18 and r²SCAN's by 0.28. Differences within a host missed by 0.14 eV, which is 90% of their mean size, though those over 0.2 eV had the right sign in 93% of pairs. The only three in oxides (Ga₂O₃ and ZnO) were all about 0.4 eV too shallow (34 to 71% of their depth). HSE06's gaps of GaN and AlN are 8% too narrow, and the other hybrids' 5 to 16% too wide. Oxides' gaps may be further off.", "relaxation_energies": "Missed. 20 were too large by 0.17 eV on average (53% of the measured mean), as an offset and not a factor, and the other hybrids' were larger still. In GaN about 0.07 eV of that comes from how the measured ones are defined. Changes within a host were good to 28%, and those over 0.1 eV had the right sign in 96% of pairs. Ten phonon energies were 37% too low, largely as they leave out the ions beyond the cell.", "light": "Missed. All 16 energies were too low, by 0.45 eV on average (17%; DD-r²SCAN's missed by 12% and HISS's by 11%) and by up to 1.3 in ZnO, though changes over 0.2 eV within a host all had the right sign. Ten widths in GaN were within 11% on average, but their order was unreliable.", "cross_sections": "Missed badly. 30 of 44 got a value. The 16 that release under three times their relaxation energy were off by a median factor of 10, and by up to 10⁵. The other 14 were off by a median factor of about 6,000, and by up to 10¹⁰ or more, nearly all too low, as were all 7 at attractive centres.", "barriers": "Missed. The cross-sections' own had a value for only 11, which missed by 0.02 eV on average, or as much as their size. Of the 16 classical barriers on the curves, 8 were under 0.1 eV, and the rest were 0.12 to 2.3 eV. So a high barrier or a small cross-section here doesn't show that the real capture is slow."}, "known_error": "A random sample, of 69 levels of 25 defects, was repeated in HSE06 in a cell about twice as large, at one k-point. In gaps over 2 eV the levels moved by 0.3% of the gap on average, the relaxation energies by 1.5% of their mean and the barriers by 5% of theirs. In narrower gaps those were 1.3%, 7% and 27%, the last mostly in a few cases. Cross-sections typically moved under twofold, but at worst by over 10⁵ (in Ge). By the later, fuller set of those repeats, about one in nine distances between the minima, and one in seven Huang–Rhys factors, moved by 10% or more. Searching 26 crossings in all coordinates changed their barriers by about 20% of their mean, and lowered 5 by over 0.1 eV. In a small cell, VASP's HSE06 repeated 172 sums of the two relaxation energies to 0.3% of their mean in the wider gaps, and to 0.5% in the narrower. In one more it ended in another electronic state, and was 55% higher. A barrier that rests on an extended curve is rough. Searching 61 defects again, with three times the random moves, found a lower state at 7 of their 183 stable charges (4%).", "definitions": "Q is the mass-weighted distance along the straight line from the higher charge's minimum (x = 0) to the lower's (x = 1). A charge's relaxation energy is its energy at the other's structure above its own minimum. Its phonon energy is from the cell's curvature along Q about that minimum, and its Huang–Rhys factor counts the phonons in its relaxation. A barrier on the curves is the least classical energy at which the two states meet, with the carrier at its band's edge. Tunnelling or a crossing off the line can make a real activation energy far lower, and a repulsive centre's field adds to it. Marcus's is (released − λ)²/4λ, for the mean relaxation energy λ, where the two are within twofold. A capture is inverted if it releases more than the final charge's relaxation energy. Light's energies are vertical ones, between the level and that band's edge. They're given where they lie in the gap and both charges keep the carrier on the defect, and don't show that it glows. A width is at half height, for a Gaussian. It takes one vibration along the line for all those in the cell, and so is narrower than they would give wherever soft and stiff ones both take part. A cross-section is for direct capture by many phonons alone, into one final structure, and is the coefficient over √(3kT/m), with the density-of-states mass. It leaves out capture through excited or hydrogen-like states, other vibrations, Auger capture and light, so a real one can be far larger. The carrier is taken to be in its band, though many oxides trap holes by themselves. A host's atom between the sites, with an empty site beside it, has sometimes just swung aside by about 1 Å, with its bonds whole. A small v is a vacancy.", "notes_with_values_in_HSE06_unless_they_name_another_method": ["Some of these results are doubtful; see the notes after them."], "band_gap_eV": {"HSE06": 8.11, "DD-r²SCAN": 10.15, "HISS": 9.45, "r²SCAN": 7.15}, "level_above_valence_band_eV": {"HSE06": 5.15, "DD-r²SCAN": 6.3, "HISS": 5.81, "r²SCAN": 4.42}, "distance_between_the_minima_u½Å": {"HSE06": 2.53, "DD-r²SCAN": 2.64, "HISS": 2.65, "r²SCAN": 2.52}, "longest_move_of_an_atom_Å": {"HSE06": 0.29, "DD-r²SCAN": 0.3, "HISS": 0.3, "r²SCAN": 0.29}, "part_of_each_relaxation_energy_from_ions_beyond_the_cell_eV": 0.39, "states": [{"charge": -1, "net_spin_μB": 1, "structure_in_HSE06": "One H lies between the sites, with 2 Al at 1.91 to 1.94 Å and 6 O at 2.01 to 2.05 Å. One H lies between the sites, with 2 Al at 1.65 Å. Those two atoms are 5.11 Å apart.", "relaxation_energy_eV": {"HSE06": 2.23, "DD-r²SCAN": 2.7, "HISS": 2.66, "r²SCAN": 1.96}, "phonon_energy_meV": {"HSE06": 53, "DD-r²SCAN": 54, "HISS": 54, "r²SCAN": 53}, "Huang_Rhys_factor": {"HSE06": 38.0, "DD-r²SCAN": 46.0, "HISS": 46.0, "r²SCAN": 33.0}}, {"charge": -2, "net_spin_μB": 0, "structure_in_HSE06": "One H lies between the sites, with 2 Al at 1.64 to 1.66 Å. One H lies between the sites, with 2 Al at 1.64 to 1.66 Å. Those two atoms are 5.08 Å apart.", "relaxation_energy_eV": {"HSE06": 2.41, "DD-r²SCAN": 2.61, "HISS": 2.63, "r²SCAN": 2.36}, "phonon_energy_meV": {"HSE06": 54, "DD-r²SCAN": 54, "HISS": 55, "r²SCAN": 54}, "Huang_Rhys_factor": {"HSE06": 41.0, "DD-r²SCAN": 44.0, "HISS": 45.0, "r²SCAN": 40.0}}], "electron_capture": {"reaction": "H_i–H_i(-1) + e⁻ → H_i–H_i(-2)", "centre": "repulsive", "energy_released_eV": {"HSE06": 2.96, "DD-r²SCAN": 3.85, "HISS": 3.64, "r²SCAN": 2.73}, "barrier_on_the_curves_eV": {"HSE06": 0.04, "r²SCAN": 0.02}, "Marcus's_barrier_eV": {"HSE06": 0.04, "DD-r²SCAN": 0.14, "HISS": 0.09, "r²SCAN": 0.04}, "emitted_light_eV": {"HSE06": 0.56, "DD-r²SCAN": 1.24, "HISS": 1.0, "r²SCAN": 0.37}, "its_width_at_0_K_eV": {"DD-r²SCAN": 0.89}, "absorbed_light_that_frees_the_carrier_eV": {"HSE06": 5.19, "DD-r²SCAN": 6.55, "HISS": 6.29, "r²SCAN": 4.7}, "doubts_on_the_cross_section": "In HSE06 and HISS the curves cross close to the minimum at which the coupling was taken, where a coupling that is linear in the move vanishes, so the cross-section may be off tenfold or more, mostly by being too small.", "direct_multiphonon_cross_section_at_300_K_cm²": {"HSE06": 3.7e-17, "DD-r²SCAN": 4.7e-18, "HISS": 1.5e-17}, "its_range_among_the_hybrids_in_decades": 0.9, "in_HSE06": {"coupling_eV_per_u½Å": 0.36, "coupling_taken_at": "H_i–H_i(-1)", "Sommerfeld_factor_at_300_K": 0.011, "coefficient_at_300_K_cm³_per_s": 7.1e-10, "cross_section_cm²": {"150 K": 8.2e-18, "450 K": 8.1e-17}, "its_activation_energy_near_300_K_eV": 0.05}}, "hole_capture": {"reaction": "H_i–H_i(-2) + h⁺ → H_i–H_i(-1)", "centre": "attractive", "energy_released_eV": {"HSE06": 5.15, "DD-r²SCAN": 6.3, "HISS": 5.81, "r²SCAN": 4.42}, "barrier_rests_on_an_extended_curve_in": "HSE06, DD-r²SCAN and HISS", "barrier_on_the_curves_eV": {"r²SCAN": "not found, as the level stops moving"}, "Marcus's_barrier_eV": {"HSE06": 0.87, "DD-r²SCAN": 1.25, "HISS": 0.95, "r²SCAN": 0.59}, "emitted_light_eV": {"HSE06": 2.92, "DD-r²SCAN": 3.6, "HISS": 3.15, "r²SCAN": 2.45}, "its_width_at_0_K_eV": {"DD-r²SCAN": 0.92, "r²SCAN": 0.6}, "absorbed_light_that_frees_the_carrier_eV": {"HSE06": 7.56, "DD-r²SCAN": 8.91, "HISS": 8.44, "r²SCAN": 6.78}, "doubts_on_the_cross_section": "The coupling along the line is very weak, as it is where symmetry forbids it, so other vibrations, or a band just past the edge, may carry the capture. An attractive centre often captures much faster through its hydrogen-like states.", "direct_multiphonon_cross_section_at_300_K_cm²": {"HSE06": 1.1e-22, "DD-r²SCAN": "under 1e-24", "HISS": 5.8e-24}, "in_HSE06": {"coupling_eV_per_u½Å": 0.0017, "coupling_taken_at": "H_i–H_i(-1)", "Sommerfeld_factor_at_300_K": 31.0, "coefficient_at_300_K_cm³_per_s": 8.7e-16, "cross_section_cm²": {"150 K": 4.2e-23, "450 K": 6.2e-22}, "its_activation_energy_near_300_K_eV": 0.08}}, "agreement_between_methods": {"the_level_lies": {"in the gap's upper half": "HSE06, DD-r²SCAN, HISS and r²SCAN"}, "the_lower_barrier_on_the_curves_is": {"the electron's": "HSE06, DD-r²SCAN and HISS"}, "the_electron's_capture_is": {"inverted": "HSE06, DD-r²SCAN, HISS and r²SCAN"}, "the_hole's_capture_is": {"inverted": "HSE06, DD-r²SCAN, HISS and r²SCAN"}, "range_of_λ_among_the_hybrids_as_percent_of_its_mean": 13}, "atoms_in_HSE06": {"orbital_that_takes_the_carrier": "By Löwdin's projections at x = 0.5 and one k-point, which can make like atoms differ, it has 50% on H1 (mostly s), 6% on O3 (mostly p), 6% on O1 (mostly p), 6% on O2 (mostly p), 6% on O4 (mostly p) and 6% on O5 (mostly p), and 1% on the half of the atoms that is furthest from the defect.", "bonds_and_near_distances_that_change_most_Å_from_-1_to_-2": ["Al4–H1 1.940 → 1.656", "Al3–H1 1.909 → 1.639", "Al3–O12 1.999 → 2.218", "Al3–O9 1.986 → 2.195", "Al4–O11 1.970 → 2.169", "Al4–O10 1.966 → 2.160"], "columns": "atom | place at x = 0, in Å from the defect's middle | move to x = 1, in Å | moments at x = 0 and 1, in μB | Bader charges likewise", "nearest_atoms": ["H1 | 0.01 -1.36 2.16 | 0.00 0.01 0.00 | 0.41 0.00 | -0.08 -0.79", "H2 | -0.01 1.36 -2.16 | -0.01 -0.04 0.01 | 0.00 0.00 | -0.79 -0.79", "Al1 | 0.00 1.36 -0.52 | 0.02 -0.03 0.00 | 0.00 0.00 | 2.57 2.57", "Al2 | -0.01 1.36 -3.81 | 0.01 -0.02 0.00 | 0.00 0.00 | 2.57 2.57", "Al3 | -0.01 -1.39 0.26 | -0.02 0.03 0.27 | 0.06 0.00 | 2.58 2.57", "Al4 | -0.01 -1.37 4.10 | 0.00 0.01 -0.29 | 0.06 0.00 | 2.58 2.57", "O1 | -0.94 0.03 3.27 | -0.06 0.10 0.03 | 0.07 0.00 | -1.71 -1.73", "O2 | 1.69 -1.28 3.28 | 0.10 0.00 0.02 | 0.06 0.00 | -1.71 -1.73", "O3 | 0.76 0.13 1.03 | 0.05 0.11 -0.04 | 0.07 0.00 | -1.70 -1.73", "O4 | -1.71 -1.51 1.08 | -0.11 -0.01 -0.02 | 0.06 0.00 | -1.71 -1.73", "O5 | 0.93 -2.81 1.06 | 0.04 -0.07 -0.03 | 0.06 0.00 | -1.71 -1.73", "O6 | -0.76 -2.90 3.28 | -0.05 -0.08 0.01 | 0.06 0.00 | -1.71 -1.73", "O7 | 0.98 -0.14 -3.30 | 0.00 -0.01 0.01 | 0.00 0.00 | -1.73 -1.73", "O8 | -0.81 -0.25 -1.03 | -0.01 -0.02 0.06 | 0.00 0.00 | -1.73 -1.73", "O9 | 1.45 -1.40 -1.08 | 0.02 0.01 0.01 | 0.00 0.00 | -1.73 -1.72", "O10 | 0.72 -0.12 5.43 | 0.00 0.02 -0.02 | 0.00 0.00 | -1.73 -1.72", "O11 | 0.72 -2.65 5.42 | 0.01 -0.01 -0.02 | 0.00 0.00 | -1.73 -1.72", "O12 | -0.73 -2.69 -1.08 | -0.01 -0.03 0.00 | 0.00 0.00 | -1.72 -1.72"]}, "curves_in_HSE06": {"columns": "x | Q in u½Å | the cell's energy in eV above its own minimum, of H_i–H_i(-1) | of H_i–H_i(-2). Brackets mark a point that the curve leaves out, as one charge's electrons are changing their state there or before it, and a dash one that wasn't obtained.", "points": ["-1.06 | -2.69 | 2.609 | (6.943)", "-0.79 | -1.99 | 1.408 | (5.520)", "-0.52 | -1.32 | 0.607 | 4.247", "-0.26 | -0.65 | 0.145 | 3.059", "0.00 | 0.00 | 0.000 | 2.011", "0.25 | 0.63 | 0.133 | 1.166", "0.50 | 1.26 | 0.524 | 0.533", "0.75 | 1.90 | 1.165 | 0.137", "1.00 | 2.53 | (1.834) | 0.000", "1.25 | 3.17 | (2.187) | 0.152", "1.50 | 3.80 | – | 0.615", "1.75 | 4.42 | – | 1.419", "2.00 | 5.04 | – | 2.625"]}, "host_crystal": {"primitive_cell_Å": ["-4.7596 0.0000 0.0000", "2.3798 -4.1219 0.0000", "-2.3798 1.3740 4.3321"], "supercell_matrix": [[-2, -3, -1], [0, 2, -1], [3, 0, -1]], "nearest_image_Å": 12.7, "means_over_directions_in_r²SCAN": {"optical_permittivity": 3.1, "static_permittivity": 10.1, "mean_longitudinal_optical_phonon_meV": 108}, "masses_of_one_band_and_valley_in_HSE06": {"electron": {"density_of_states": 0.38, "harmonic_mean": 0.38}, "hole": {"density_of_states": 2.1, "harmonic_mean": 0.9}}}, "notes_on_the_results": {"notes_with_values_in_HSE06_unless_they_name_another_method": ["H_i–H_i(-1) is never the lowest charge (a negative U), by at least 1.98 eV: 0 and -2 are equal at 7.13 eV from the valence band's edge.", "In the search for starts this pair at -2 lay above its separated parts at every Fermi level, so there it isn't bound, and would last only while they can't move.", "In HSE06 and HISS the carrier changes its orbital on the defect between the minima. The curves keep to one orbital, so barriers beyond that change are less sure.", "In r²SCAN the level stops moving along the line before it reaches the valence band. An excited state, which an extended curve may follow, or other motions could still take it there, so this doesn't show that holes are captured slowly.", "In r²SCAN the carrier moves to other atoms on the way to the valence band, and the curves follow it. Its first orbital might still reach the band."]}, "run_times": ["HSE06 relaxation and search for lower electronic states in our DFT code, 3 runs (192 atoms): 19 to 44 s each on one H100.", "HSE06 in our DFT code: both charges' relaxations, the points of both curves, and the searches for lower electronic states (192 atoms): 145 s on one H100.", "HSE06 relaxation of the perfect supercell, and band edges in the primitive cell, in our DFT code (190 atoms): 22 s on one H200.", "HSE06 electron–phonon couplings with the band edges in our DFT code (192 atoms): 112 s on one H100.", "DD-r²SCAN in our DFT code: both charges' relaxations, the points of both curves, and the searches for lower electronic states (192 atoms): 204 s on one H100.", "DD-r²SCAN relaxation of the perfect supercell, and band edges in the primitive cell, in our DFT code (190 atoms): 14 s on one H200.", "HISS in our DFT code: both charges' relaxations, the points of both curves, and the searches for lower electronic states (192 atoms): 201 s on one H100.", "HISS relaxation of the perfect supercell, and band edges in the primitive cell, in our DFT code (190 atoms): 28 s on one H200.", "r²SCAN in our DFT code: both charges' relaxations, the points of both curves, and the searches for lower electronic states (192 atoms): 993 s on 32 vCPUs (Intel Xeon Platinum 8488C).", "r²SCAN relaxation of the perfect supercell, and band edges in the primitive cell, in our DFT code (190 atoms): 12 s on 32 vCPUs (AMD EPYC)."]}